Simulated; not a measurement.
{"reaction": "[In(H₂O)₆]³⁺ + C₃H₄N₂ ⇌ [In(C₃H₄N₂)(H₂O)₅]³⁺ + H₂O", "what": "Binding of C₃H₄N₂, to give In(III) with 1 × imidazole, at a net charge of +3", "ligand": {"name": "imidazole", "as_a_neutral_molecule": "C₃H₄N₂", "SMILES_without_its_movable_protons,_and_with_its_donors_numbered": "c1c[n-:1]c[n:2]1"}, "about": "An equilibrium in water at 25 °C and infinite dilution, of the sort that decides what wet etches, cleans and polishes dissolve and keep in solution. A complex here has one central atom, and is given in its lowest form found, with whatever number of bound waters that has. Ions and ligands are crossed to fill series, so many of these species would really precipitate, polymerise or react further, or form too slowly to be seen, and none of that is considered.", "series": ["Binding of C₃H₄N₂, to give M(III) with 1 × imidazole, at a net charge of +3", "Binding of L, with a charge of 0, to give In(III) with 1 × L, at a net charge of +3", "Binding of C₃H₄N₂, to give In(III) with n × imidazole, at a net charge of +3"], "method": {"solvent": "There are two models of the water, both inside a continuum. The fuller one gives each solute 12 explicit outer waters, beyond any that are bound to its centre. The other has no outer waters. The continuum has no hydrogen bonds, and hydrates small or highly charged ions too weakly, so without outer waters a reaction that neutralises charge is often too favourable by many powers of ten.", "structures": "The learned potential OrbMol-v2, with a cheap continuum and corrections from DFT, searched the number of bound waters, the donors, the protons' places, the shape and the conformation. The lowest forms were then relaxed in B3LYP-D4 by PySCF, in C-PCM water with SMD's radii, with def2-SVP on H to F, def2-TZVP on heavier atoms (less the main groups' f functions), and diffuse functions on N, chalcogens and halogens. They were ranked by their free energy in ωB97M-V, the main method, less 8 kJ/mol for each bound water, which is our estimate of its gain from outer waters. The lowest was given outer waters, as were any close second and any likely form with one or two more bound waters, which may last only among outer ones. The lowest of those was then taken, by that method and the potential's vibrations, or by DFT's own where those were in doubt. It's used in every method. The model with no outer waters uses the form from which that cluster was begun, which needn't be its own lowest. Except under its clusters, a species is described below as it is with no outer waters.", "outer_waters": "The learned potential searched about 250 arrangements of the outer waters on that form, and B3LYP-D4 relaxed the whole of the likeliest cluster in which the solute keeps its protons and ligands. Its vibrations are from one-sided differences of DFT's forces, less the potential's estimate of their anharmonic error. A solute X has the chemical potential of X(H₂O)₁₂, less that of (H₂O)₁₂ at a twelfth of the liquid's concentration. One minimum so stands for the liquid's many arrangements. Bound waters may come off as it relaxes, which leaves more than 12 outer ones, and those further ones are subtracted at water's own chemical potential. The solute's conformation isn't searched again among the waters, so it may keep an inner hydrogen bond that they would really open. A free ligand, or an ion with only water's ligands, usually has the mean of two or three independent searches. Any CCSD(T) value with outer waters is ωB97M-V's, plus what CCSD(T) changes in the reaction without them, in which each proton is for this counted as H₃O⁺ less H₂O. There is none if a species has another form among the waters.", "free_energies": "All methods share the terms for nuclear motion: a rigid rotor with B3LYP-D4's unscaled harmonic vibrations, from differences of its forces, with Grimme's free-rotor entropy for modes under about 100 cm⁻¹. Small imaginary wavenumbers, which waters' nearly free turns often give, count as real. The terms include the spin's multiplicity and the symmetry number, which for a complex and its clusters is that of its donors on the nearest ideal polyhedron, halved if it's chiral and its ligand isn't. A linear complex has the whole molecule's, if that is larger. Other forms, conformers and orbital degeneracy aren't counted. Solutes are at 1 mol/L, and water is the pure liquid.", "energies": "Final energies are single points by PySCF, in the def2-TZVPD basis with density fitting, in SMD's continuum of water at 25 °C, with SMD18's radii for Br and I and at least 2 Å for each metal. Elements past Kr have def2's scalar-relativistic core potentials, and there is no other relativity, no spin–orbit coupling and no counterpoise correction. The second continuum is C-PCM, with 1.2 times the van der Waals radii (1.32 Å for H, and at least 2.4 Å for metals) and no surface tensions. The values in a vacuum are on the same structures. There most ions with two or more negative charges don't bind their last electrons, which only the basis holds in. CCSD(T) is a composite estimate of its basis limit in a vacuum, with ωB97M-V's solvation energy added: Hartree–Fock in quadruple zeta, MP2's correlation extrapolated from triple and quadruple zeta (both by PySCF), and Psi4's DLPNO-CCSD(T) less its local MP2 in triple zeta, with its normal cut-offs, but for a tight one on pairs and looser ones on triples. The bases are jun-cc-pV(n+d)Z for H, B to F and Al to Cl, cc-pwCVnZ for the d block, and aug-cc-pwCVnZ less its highest diffuse shell for the heavier p block, with core potentials from Cu on. The d block's outer cores and the heavier p block's d shells are correlated, and other cores are frozen. On 14 small reactions of ours, the local approximation was 0.014 eV (0.6% of their mean size) from canonical CCSD(T) on average, and at most 0.04 eV (3%), and bound every complex a little too weakly.", "water": "With outer waters, a water molecule's chemical potential is the step from (H₂O)₁₂ to (H₂O)₁₃, by the means of about 16 searches of each. Without them, it's that of one molecule in the continuum, at 55.34 mol/L.", "properties": "Charges, spins and Wiberg's bond orders are of ωB97M-V's orbitals in SMD, in intrinsic atomic orbitals that are built on the free atoms' Hartree–Fock orbitals. The frontier levels are that calculation's too, where the lowest empty one is often a diffuse state, and the dipole is about the centre of mass.", "tests": "Of 464 species that were searched again with twice the starts, 13 came out over 14 kJ/mol lower with outer waters, which is 2.5 powers of ten in a constant, and 13 as much higher. The largest fall was 25 kJ/mol. Of 925 searches of outer waters on ions that had several, 1 ended over 25 kJ/mol above their middle one, or the lower of two. Such a stray is left out, but wouldn't be noticed in a complex with a ligand, which nearly always has only one. In 189 reactions with no outer waters, ωB97M-V/def2-QZVPPD was 2.9 kJ/mol from the main method on average (4.2% of their free energies' mean size). In 189 reactions with no outer waters, ωB97M-V by Psi4 was 0.9 kJ/mol from the main method on average (1.3% of their free energies' mean size).", "runs": "The runs below include those on rival forms, whose warnings needn't apply to the forms that are used."}, "results": [{"model": "with 12 outer waters", "equation": "[In(H₂O)₆]³⁺ + C₃H₄N₂ ⇌ [In(C₃H₄N₂)(H₂O)₅]³⁺ + H₂O", "known_error": "Against 553 binding constants that were measured, or follow from measured constants, ωB97M-V's values with 12 outer waters were 2.5 powers of ten off on average (50% of their mean size), with a mean error of +1.8. The other methods' average misses were: PBE0-D3(BJ) 3.3, r²SCAN-D4 2.9, CCSD(T) 2.5 (on 131). Between like-charged cases that differ only in the ion or the ligand, the 2741 changes were off by 67% of their measured mean size, and 92% of the 1754 of a power of ten or more had the right sign. Within one oxidation state, the 2708 changes were off by 67% of their measured mean size, and 92% of the 1736 of a power of ten or more had the right sign. The check of ωB97M-V, whose marks were 2 powers of ten, 50% and 85%, was missed. For the 270 with a ligand that we class, like this one, as binding by one donor, the mean error was +0.3, with a standard deviation of 1.9. For the 17 with this ion, the mean error was +0.4, with a standard deviation of 2.4. For the 24 with this ligand, the mean error was +1.0, with a standard deviation of 1.2. Too few have this case's charges to give an error for those.", "scatter": "Independent searches of one solute's outer waters scatter by about 6 kJ/mol, which here is a standard deviation of about 1.4 in the value.", "log₁₀ K of binding": {"ωB97M-V": 6.3, "PBE0-D3(BJ)": 5.8, "r²SCAN-D4": 5.3, "CCSD(T)": 6.7}, "agreement": "The 4 methods agree in sign, and span 1.4, or 22% of ωB97M-V's value. They share the structures and the model of the water, whose errors aren't in that spread."}, {"model": "with no outer waters", "equation": "[In(H₂O)₆]³⁺ + C₃H₄N₂ ⇌ [In(C₃H₄N₂)(H₂O)₅]³⁺ + H₂O", "known_error": "Against 553 binding constants that were measured, or follow from measured constants, ωB97M-V's values with no outer waters were 9.3 powers of ten off on average (185% of their mean size), with a mean error of +9.3. The other methods' average misses were: PBE0-D3(BJ) 10.0, r²SCAN-D4 10.1, LC-ωPBE-D3(BJ) 10.4, CCSD(T) 9.1 (on 188). Between like-charged cases that differ only in the ion or the ligand, the 2741 changes were off by 121% of their measured mean size, and 93% of the 1754 of a power of ten or more had the right sign. Within one oxidation state, the 2708 changes were off by 120% of their measured mean size, and 93% of the 1736 of a power of ten or more had the right sign. The check of ωB97M-V, whose marks were 2 powers of ten, 50% and 85%, was missed. For the 270 with a ligand that we class, like this one, as binding by one donor, the mean error was +6.9, with a standard deviation of 5.1. For the 17 with this ion, the mean error was +11.2, with a standard deviation of 5.1. For the 24 with this ligand, the mean error was +1.2, with a standard deviation of 1.1. Too few have this case's charges to give an error for those.", "log₁₀ K of binding": {"ωB97M-V": 6.7, "PBE0-D3(BJ)": 7.2, "r²SCAN-D4": 6.3, "LC-ωPBE-D3(BJ)": 7.8, "CCSD(T)": 7.0}, "agreement": "The 5 methods agree in sign, and span 1.5, or 22% of ωB97M-V's value. They share the structures and the model of the water, whose errors aren't in that spread.", "in_another_continuum": {"ωB97M-V in C-PCM": 10.8}}], "free_energy's_parts_kJ_per_mol": {"ωB97M-V energy in a vacuum": -250.2, "ωB97M-V SMD solvation": 198.1, "B3LYP-D4 nuclear motion, with spin and symmetry": 13.9, "total with no outer waters": -38.2, "ωB97M-V change to the model with outer waters": 2.0, "total with 12 outer waters": -36.2}, "species": [{"species": "[In(H₂O)₆]³⁺", "spin": "singlet", "coordination_number": 6, "shape": "octahedral", "bonds_to_the_centre": [{"donor": "H₂O", "B3LYP-D4_lengths_Å": [2.191, 2.192, 2.193, 2.193, 2.197, 2.199], "ωB97M-V_bond_orders": [0.33, 0.33, 0.33, 0.33, 0.33, 0.33]}], "ωB97M-V_charges_e": {"In": 1.79, "H₂O, on average": 0.2}, "most_positive_proton": {"on": "O", "ωB97M-V_charge_e": 0.451, "B3LYP-D4_bond_length_Å": 0.974}, "ωB97M-V_levels_eV": {"highest filled": -13.05, "lowest empty": -0.287}, "ωB97M-V_dipole_D": 6.04, "ωB97M-V_SMD_solvation_energy_kJ_per_mol": -1974.4, "CCSD_T1_diagnostic": 0.0109, "B3LYP-D4_zero_point_energy_kJ_per_mol": 389.9, "symmetry_number": 24, "searched": {"relaxations by the learned potential": 264, "constitutions ranked by DFT": 9, "forms that DFT began to relax": 6}, "other_forms": [{"form": "[In(H₂O)₇]³⁺", "spin": "singlet", "shape": "capped trigonal prismatic", "donors": {"H₂O": 7}, "free_energy_above_it_with_no_outer_waters_kJ_per_mol": {"ωB97M-V": 15.3, "PBE0-D3(BJ)": 21.7, "r²SCAN-D4": 11.4, "LC-ωPBE-D3(BJ)": 23.9}}, {"form": "[In(H₂O)₈]³⁺", "spin": "singlet", "shape": "square antiprismatic", "donors": {"H₂O": 8}, "free_energy_above_it_with_no_outer_waters_kJ_per_mol": {"ωB97M-V": 23.5, "PBE0-D3(BJ)": 35.5, "r²SCAN-D4": 18.6, "LC-ωPBE-D3(BJ)": 40.1}}], "forms_compared_with_outer_waters": {"about": "Each is from its own search, and as DFT left it. Their free energies are by ωB97M-V and the learned potential's vibrations, and are unsure by about 10 kJ/mol. ", "forms": [{"form": "[In(H₂O)₆]³⁺", "spin": "singlet", "shape": "octahedral", "donors": {"H₂O": 6}, "free_energy_kJ_per_mol": 0}, {"form": "[In(H₂O)₈]³⁺", "spin": "singlet", "shape": "dodecahedral", "donors": {"H₂O": 8}}]}, "its_clusters_with_outer_waters": [{"hydrogen_bonds_given_to_the_outer_waters": 12, "hydrogen_bonds_taken_from_them": 3, "ωB97M-V_charge_on_them_e": 0.91, "B3LYP-D4_bonds_to_the_centre_Å": {"H₂O": [2.196, 2.199, 2.2, 2.203, 2.204, 2.215]}, "ωB97M-V_chemical_potential_less_that_with_no_outer_waters_kJ_per_mol": -68.6}, {"hydrogen_bonds_given_to_the_outer_waters": 12, "hydrogen_bonds_taken_from_them": 2, "ωB97M-V_charge_on_them_e": 0.98, "B3LYP-D4_bonds_to_the_centre_Å": {"H₂O": [2.168, 2.185, 2.198, 2.198, 2.219, 2.233]}, "ωB97M-V_chemical_potential_less_that_with_no_outer_waters_kJ_per_mol": -74.7}]}, {"species": "C₃H₄N₂", "spin": "singlet", "the_ligands'_movable_protons_are_on": {"ring N": 1}, "most_positive_proton": {"on": "N", "ωB97M-V_charge_e": 0.364, "B3LYP-D4_bond_length_Å": 1.018}, "ωB97M-V_most_negative_donor's_charge_e": -0.49, "ωB97M-V_levels_eV": {"highest filled": -8.855, "lowest empty": 1.302}, "ωB97M-V_dipole_D": 5.42, "ωB97M-V_SMD_solvation_energy_kJ_per_mol": -39.2, "CCSD_T1_diagnostic": 0.0121, "B3LYP-D4_zero_point_energy_kJ_per_mol": 186.9, "symmetry_number": 1, "searched": {"relaxations by the learned potential": 132, "constitutions ranked by DFT": 1, "forms that DFT began to relax": 1}, "its_clusters_with_outer_waters": [{"hydrogen_bonds_given_to_the_outer_waters": 1, "hydrogen_bonds_taken_from_them": 1, "ωB97M-V_charge_on_them_e": -0.06, "ωB97M-V_chemical_potential_less_that_with_no_outer_waters_kJ_per_mol": 12.3}, {"hydrogen_bonds_given_to_the_outer_waters": 1, "hydrogen_bonds_taken_from_them": 2, "ωB97M-V_charge_on_them_e": -0.07, "ωB97M-V_chemical_potential_less_that_with_no_outer_waters_kJ_per_mol": 14.3}, {"hydrogen_bonds_given_to_the_outer_waters": 1, "hydrogen_bonds_taken_from_them": 2, "ωB97M-V_charge_on_them_e": -0.08, "ωB97M-V_chemical_potential_less_that_with_no_outer_waters_kJ_per_mol": 11.4}]}, {"species": "[In(C₃H₄N₂)(H₂O)₅]³⁺", "spin": "singlet", "coordination_number": 6, "shape": "octahedral", "opposite_each_other": ["H₂O and H₂O", "H₂O and H₂O", "H₂O and ring N of C₃H₄N₂"], "bonds_to_the_centre": [{"donor": "ring N of C₃H₄N₂", "B3LYP-D4_lengths_Å": [2.156], "ωB97M-V_bond_orders": [0.45]}, {"donor": "H₂O", "B3LYP-D4_lengths_Å": [2.217, 2.219, 2.221, 2.222, 2.222], "ωB97M-V_bond_orders": [0.31, 0.31, 0.31, 0.31, 0.31]}], "ωB97M-V_charges_e": {"In": 1.7, "C₃H₄N₂": 0.33, "H₂O, on average": 0.19}, "the_ligands'_movable_protons_are_on": {"ring N": 1}, "most_positive_proton": {"on": "O", "ωB97M-V_charge_e": 0.447, "B3LYP-D4_bond_length_Å": 0.974}, "ωB97M-V_levels_eV": {"highest filled": -9.689, "lowest empty": -0.106}, "ωB97M-V_dipole_D": 8.81, "ωB97M-V_SMD_solvation_energy_kJ_per_mol": -1784.7, "CCSD_T1_diagnostic": 0.0118, "B3LYP-D4_zero_point_energy_kJ_per_mol": 517.3, "symmetry_number": 4, "searched": {"relaxations by the learned potential": 528, "constitutions ranked by DFT": 18, "forms that DFT began to relax": 11}, "other_forms": [{"form": "[In(C₃H₄N₂)(H₂O)₆]³⁺", "spin": "singlet", "shape": "pentagonal bipyramidal", "donors": {"ring N of C₃H₄N₂": 1, "H₂O": 6}, "the_ligands'_movable_protons_are_on": {"ring N": 1}, "free_energy_above_it_with_no_outer_waters_kJ_per_mol": {"ωB97M-V": 17.0, "PBE0-D3(BJ)": 22.9, "r²SCAN-D4": 14.4, "LC-ωPBE-D3(BJ)": 25.0}}, {"form": "[In(C₃H₄N₂)(H₂O)₇]³⁺", "spin": "singlet", "shape": "dodecahedral", "donors": {"ring N of C₃H₄N₂": 1, "H₂O": 7}, "the_ligands'_movable_protons_are_on": {"ring N": 1}, "free_energy_above_it_with_no_outer_waters_kJ_per_mol": {"ωB97M-V": 33.3, "PBE0-D3(BJ)": 45.5, "r²SCAN-D4": 29.0, "LC-ωPBE-D3(BJ)": 49.1}}], "B3LYP-D4_harmonic_wavenumbers_cm⁻¹": "17i 16 47 52 60 71 76 93 100 106 122 131 141 148 156 166 197 235 312 326 362 368 382 449 467 468 498 505 623 647 650 653 660 679 680 690 768 872 900 931 968 1075 1100 1140 1210 1283 1369 1462 1545 1574 1577 1578 1580 1581 1586 3283 3294 3300 3585 3718 3718 3720 3720 3723 3793 3793 3794 3794 3794", "B3LYP-D4_atoms_Å": "In 0.000 0.000 0.000; C 0.924 -3.718 2.024; C 1.240 -2.458 1.594; N 0.141 -1.943 0.925; C -0.818 -2.870 0.950; N -0.369 -3.949 1.607; H 1.494 -4.458 2.580; H 2.160 -1.892 1.709; H -1.809 -2.780 0.512; O 2.102 0.553 0.461; O -2.105 -0.295 -0.631; O -0.728 1.007 1.841; O -0.148 1.970 -1.018; O 0.628 -0.747 -1.993; H -0.907 -4.800 1.768; H 2.635 0.797 -0.316; H 2.205 1.281 1.100; H -2.267 -0.208 -1.587; H -2.754 0.281 -0.190; H -0.564 1.966 1.880; H -0.391 0.639 2.678; H 0.450 2.654 -0.666; H -1.038 2.365 -1.026; H 1.282 -1.468 -1.987; H 0.970 -0.072 -2.606", "forms_compared_with_outer_waters": {"about": "Each is from its own search, and as DFT left it. Their free energies are by ωB97M-V and the learned potential's vibrations, and are unsure by about 10 kJ/mol. ", "forms": [{"form": "[In(C₃H₄N₂)(H₂O)₅]³⁺", "spin": "singlet", "shape": "octahedral", "donors": {"ring N of C₃H₄N₂": 1, "H₂O": 5}, "the_ligands'_movable_protons_are_on": {"ring N": 1}, "free_energy_kJ_per_mol": 0}, {"form": "[In(C₃H₄N₂)(H₂O)₆]³⁺", "spin": "singlet", "shape": "capped trigonal prismatic", "donors": {"ring N of C₃H₄N₂": 1, "H₂O": 6}, "the_ligands'_movable_protons_are_on": {"ring N": 1}, "free_energy_kJ_per_mol": 25}]}, "its_clusters_with_outer_waters": [{"hydrogen_bonds_given_to_the_outer_waters": 11, "hydrogen_bonds_taken_from_them": 2, "ωB97M-V_charge_on_them_e": 0.87, "B3LYP-D4_bonds_to_the_centre_Å": {"ring N of C₃H₄N₂": [2.189], "H₂O": [2.196, 2.207, 2.213, 2.219, 2.231]}, "ωB97M-V_chemical_potential_less_that_with_no_outer_waters_kJ_per_mol": -66.0}], "the_first_cluster's_B3LYP-D4_atoms_Å": "In 0.000 0.000 0.000; C 1.183 -3.448 2.408; C 1.458 -2.316 1.686; N 0.269 -1.824 1.180; C -0.702 -2.641 1.593; N -0.180 -3.629 2.334; H 1.828 -4.127 2.958; H 2.408 -1.824 1.499; H -1.760 -2.534 1.369; O 2.117 0.500 0.299; O -2.082 -0.580 -0.476; O -0.677 1.126 1.804; O -0.330 1.876 -1.139; O 0.545 -0.980 -1.901; H -0.720 -4.400 2.775; H 2.527 1.094 -0.384; H 2.334 0.864 1.201; H -2.323 -0.335 -1.415; H -2.708 -0.066 0.094; H -0.240 2.028 1.860; H -0.389 0.666 2.646; H 0.233 2.656 -0.876; H -1.278 2.190 -1.162; H 1.262 -1.668 -1.808; H 0.846 -0.322 -2.576; O -1.576 -5.753 3.560; H -2.258 -5.470 4.190; H -2.047 -6.327 2.935; O -3.347 1.217 1.117; H -2.494 1.285 1.603; H -4.046 1.121 1.781; O -2.794 0.326 -2.889; H -2.913 1.226 -2.515; H -2.030 0.399 -3.482; O 1.158 1.192 -3.389; H 0.458 1.625 -2.853; H 0.950 1.370 -4.318; O 0.424 0.038 3.973; H 0.156 0.447 4.810; H 1.275 0.474 3.735; O 2.370 -2.906 -1.616; H 3.104 -2.867 -2.251; H 2.795 -2.874 -0.744; O 1.367 3.870 -0.554; H 1.260 4.701 -1.042; H 2.141 3.407 -0.954; O 2.474 1.465 2.770; H 3.348 1.747 3.078; H 1.942 2.291 2.630; O -0.196 5.439 3.610; H 0.257 6.286 3.467; H -1.137 5.646 3.499; O -2.910 2.558 -1.229; H -3.241 2.225 -0.362; H -3.181 3.486 -1.294; O 3.091 2.078 -1.652; H 2.580 1.779 -2.440; H 4.026 2.076 -1.904; O 0.703 3.371 2.051; H 0.964 3.699 1.161; H 0.376 4.143 2.572"}], "run_times": ["a search by a learned potential (OrbMol-v2, with a cheap continuum), with single points by B3LYP-D4 in C-PCM water in PySCF, 4 runs (3 to 28 atoms): 18 to 539 s each on 8 vCPUs (AMD EPYC, Intel Xeon).", "relaxation of the likeliest forms by B3LYP-D4 in C-PCM water, in PySCF, 4 runs (19 to 28 atoms): 64 to 916 s each on 8 vCPUs (AMD EPYC, Intel Xeon).", "a search by a learned potential (OrbMol-v2, with a cheap continuum), with single points and forces by B3LYP-D4 in C-PCM water in PySCF, 3 runs (25 to 31 atoms): 411 to 722 s each on 8 vCPUs (AMD EPYC, Intel Xeon).", "relaxation of the likeliest forms by B3LYP-D4 in C-PCM water, in PySCF, 2 runs (3 to 9 atoms): 17 to 33 s each on 4 vCPUs (AMD EPYC).", "vibrations by B3LYP-D4 in C-PCM water, in PySCF, 2 runs (3 to 9 atoms): 5 to 77 s each on 4 vCPUs (AMD EPYC).", "def2-TZVPD single points in PySCF, in four functionals in SMD water, and in ωB97M-V also in C-PCM and a vacuum, 10 runs (3 to 28 atoms): 11 to 1,515 s each on 4 vCPUs (AMD EPYC, Intel Xeon).", "vibrations by B3LYP-D4 in C-PCM water, in PySCF, 6 runs (19 to 31 atoms): 238 to 1,619 s each on 16 vCPUs (AMD EPYC, Intel Xeon).", "a search of outer waters by a learned potential (OrbMol-v2, with a cheap continuum), 9 runs (45 to 67 atoms): 758 to 1,939 s each on 32 vCPUs (AMD EPYC, Intel Xeon).", "relaxation with outer waters by B3LYP-D4 in C-PCM water, in PySCF, 8 runs (45 to 61 atoms): 362 to 1,228 s each on 16 vCPUs (AMD EPYC, Intel Xeon).", "def2-TZVPD single points in PySCF, in three functionals in SMD water, 5 runs (45 to 55 atoms): 519 to 1,727 s each on 16 vCPUs (AMD EPYC, Intel Xeon).", "def2-TZVPD single points in PySCF, in three functionals in SMD water, 4 runs (61 to 67 atoms): 846 to 1,389 s each on 32 vCPUs (AMD EPYC, Intel Xeon).", "vibrations with outer waters by B3LYP-D4 in C-PCM water, in PySCF, 10 runs (45 to 61 atoms): 1,220 to 2,422 s each on 32 vCPUs (AMD EPYC, Intel Xeon).", "relaxation of the likeliest forms by B3LYP-D4 in C-PCM water, in PySCF (31 atoms): 275 s on 16 vCPUs (Intel Xeon).", "def2-TZVPD single points in PySCF, in four functionals in SMD water, and in ωB97M-V also in C-PCM and a vacuum (31 atoms): 800 s on 8 vCPUs (AMD EPYC).", "relaxation with outer waters by B3LYP-D4 in C-PCM water, in PySCF (67 atoms): 1,300 s on 32 vCPUs (AMD EPYC)."]}